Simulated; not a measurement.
{"subject": "GaN with Cd on 1.39% of the Ga sites (6.1×10²⁰ cm⁻³)", "series": ["Dopants on 1.39% of the Ga sites of GaN (6.1×10²⁰ cm⁻³)", "Cd on Ga in GaN"], "host": {"name": "GaN", "space_group": "P6_3mc", "conventional_vectors_ang": {"a": [1.592, 2.757, 0.0], "b": [1.592, -2.757, 0.0], "c": [0.0, 0.0, -5.184]}, "about": "Its lattice was relaxed beforehand in our DFT code, with r²SCAN.", "conduction_edge_at": "Γ", "valence_edge_at": "Γ"}, "cell": {"about": "One neutral dopant in a periodic cell with the undoped lattice, so the dopants form an ordered array, all of them substitutional, with no pairs, clusters or compensating defects. It doesn't show whether so much can be dissolved, or how much of it would be active in a real sample. In particular, one neutral dopant can't form a negative DX centre by taking another's electron.", "formula": "Ga71N72Cd", "nearest_dopants_apart_ang": 11.0, "vectors_ang": [[0.0, 11.029, 0.0], [-9.552, 5.515, 0.0], [0.0, 0.0, 15.553]]}, "structure": {"method": "r²SCAN in VASP 6.6.1 (our patched build), on a k-mesh of 3×3×3, through Γ, with our own optimiser. PBEsol first relaxed 6 starts with no symmetry in a cell of 72 atoms: the dopant on its site, with its neighbours moved out or in, with a bond broken in either of two ways, and shaken. r²SCAN then relaxed the lowest few there, each with the symmetry that it nearly had, and the best once more with no symmetry and a bond stretched. The lowest, and up to three others that might be lower at this concentration, were then relaxed in this cell. A form with less symmetry is taken only if it's lower by about 0.03 eV. In r²SCAN, a dopant whose valence differs from the replaced atom's began with a moment, and unless one is given lost it, or was lower without it. A hybrid's own relaxation, which wasn't run, might trap a carrier that this leaves free.", "site": "Ga site, beside 4 N", "point_group": "3m", "keeps_the_site's_symmetry": true, "dopant's_move_ang": 0.01, "bonds_ang": ["N 2.162", "N 2.168", "N 2.168", "N 2.168"], "moment_bohr_magnetons": 0.57, "the_replaced_atom's_bonds_ang": ["N 1.946", "N 1.946", "N 1.946", "N 1.954"], "atoms_near_the_dopant_ang": ["Cd 0.000 0.000 0.000", "N 0.000 0.000 2.162", "N 0.000 2.042 -0.731", "N -1.768 -1.021 -0.731", "N 1.768 -1.021 -0.731", "Ga 0.000 1.851 2.616", "Ga -1.603 -0.925 2.616", "Ga 1.603 -0.925 2.616", "Ga -1.600 2.785 -0.015", "Ga 3.212 -0.007 -0.015", "Ga 1.600 2.785 -0.015", "Ga -1.612 -2.778 -0.015", "Ga -3.212 -0.007 -0.015", "Ga 1.612 -2.778 -0.015", "Ga 0.000 1.865 -2.631", "Ga -1.615 -0.932 -2.631", "Ga 1.615 -0.932 -2.631", "N 0.000 0.000 -3.235", "N 3.180 1.836 -0.656", "N 0.000 -3.671 -0.656", "N -3.180 1.836 -0.656", "N -1.591 2.761 1.941", "N 3.186 -0.003 1.941", "N 1.591 2.761 1.941", "N -1.596 -2.758 1.941", "N -3.186 -0.003 1.941", "N 1.595 -2.758 1.941"]}, "lattice_strain": {"method": "r²SCAN in VASP 6.6.1 (our patched build): the doped cell's stress, less the undoped cell's and corrected for the plane waves' cutoff and the forces left on its atoms, over the host's stiffness. This is the strain that would free the cell, to first order, averaged over the dopant's orientations. It includes the free carriers' own effect. The bands below are at the undoped lattice, and the gap's further change is the undoped host's under this strain, in r²SCAN.", "known_error": "Against measured lattices, for 17 dopants in Si, Ge, diamond, GaAs, GaSb and two oxides, the median error in the strain over the dopants' density was 0.25 Å³, or 9%, with every sign right, which passed our check. In those oxides, Nb's in SrTiO₃ was 1% too large, and Sn's in In₂O₃ 37% too small. It has no layered host.", "mean_linear_strain_percent": 0.163, "by_axis_percent": {"across c": 0.141, "along c": 0.208}, "linear_strain_over_the_dopants'_density_ang3": 2.67, "gap's_further_change_eV": -0.036}, "bands": {"method": "Each method is a self-consistent run in VASP 6.6.1 (our patched build) on the structure above, with a Gaussian smearing of 0.08 eV and no spin–orbit coupling. Our own script unfolds its orbitals by projecting them on the host's Bloch states. A doped cell's band edge is where most of the weight of the host's edge state has gone, so the dopant's own states may lie in the gap beyond it. Where the dopant splits degenerate states, an edge or valley is the mean of those that fold onto one k-point of the cell. Changes are from the same cell with no dopant, and an edge's own shift is against the mean potential at the cores of the host's atoms beyond the dopant's neighbours. A share on an atom is that of the weight within all the atoms' spheres. Carriers count as free where over half of their orbital (or 35%, if that gives a whole number of them) lies on the host's few states nearest the edge, or nearly all on its nearest dozen, and the edge itself holds some. Two filled orbitals that share one such state evenly count as one. The plane waves reach 430 eV, with the PAW files Cd_GW, Ga_d_GW and N_GW. Levels are from the doped cell's valence edge, and their ranges are over the k-points that were run. The dopant's own are the states with over a quarter of their weight on it, within the energies that were looked at. For these levels, an edge that isn't well defined is taken as the undoped cell's, aligned by the potential at the cores, or, in a cell with no free carriers or partly filled band, as its lowest empty level, if that is higher.", "known_error": "Which of a dopant's carriers are bound, and its own levels, weren't checked against measurements, and one dopant in a cell can't be a mixture of charge states. Mo on 6.25% of In₂O₃'s In sites has no free electrons here in HSE06, though measured Mo-doped films have 2 to 5×10²⁰ cm⁻³. In our tests on F in ZnO and Al in Si, a cutoff of 620 eV with finer grids moved the meta-GGAs' change of gap, Fermi level and mass by at most 1%. For Al in 54 atoms of Si, a finer k-mesh moved HSE06's by 3%, 1% and under 1%. The array's shape matters. For 147 dopants in two shapes of cell, scaled to one concentration, r²SCAN's change of gap differed by a median of 0.012 eV (28% of it), and for one in ten by over 0.04 eV, or more than its own size. ", "r²SCAN, a meta-GGA": {"k_mesh": "3×3×3, through Γ", "spin": "It was started with a moment, and the array's moments are all parallel. An edge's level is the two spins' mean.", "outcome": "The dopant mixes so strongly with the host's valence band that its holes are neither clearly free nor clearly bound, so they are given no number, Fermi level or mass.", "moment_bohr_magnetons": {"in_the_dopant's_sphere": 0.03, "in_its_neighbours'": 0.2}, "undoped_gap_eV": 2.326, "conduction_edge": {"shift_eV": 0.022, "weight_kept_percent": 100, "on_the_dopant_percent": 0.7, "minority_spin_over_majority_eV": 0.006}, "valence_edge": {"note": "It isn't well defined, since the dopant spreads its weight over levels that lie well apart.", "split_in_the_minority_spin_between": [{"shift_eV": -0.137, "weight_percent": 33}, {"shift_eV": 0.141, "weight_percent": 63}]}, "impurity_bands_in_the_gap": [{"spin": "minority", "mean_eV": 0.06, "range_eV": [0.0, 0.14], "filled_percent": 45, "on_the_dopant_percent": 8, "on_its_neighbours_percent": 31, "can_hold_electrons": 1}], "energies_looked_at_eV": [-1.1, 5.8]}, "TASK, a meta-GGA made for band gaps": {"k_mesh": "3×3×3, through Γ", "spin": "It was started with a moment, and the array's moments are all parallel. An edge's level is the two spins' mean.", "outcome": "The dopant mixes so strongly with the host's valence band that its holes are neither clearly free nor clearly bound, so they are given no number, Fermi level or mass.", "moment_bohr_magnetons": {"cell": 0.68, "in_the_dopant's_sphere": 0.03, "in_its_neighbours'": 0.26}, "undoped_gap_eV": 2.982, "conduction_edge": {"shift_eV": 0.02, "weight_kept_percent": 100, "on_the_dopant_percent": 0.7, "minority_spin_over_majority_eV": 0.005}, "valence_edge": {"note": "It isn't well defined, since the dopant spreads its weight over levels that lie well apart.", "split_in_the_minority_spin_between": [{"shift_eV": -0.138, "weight_percent": 34}, {"shift_eV": 0.154, "weight_percent": 62}]}, "impurity_bands_in_the_gap": [{"spin": "minority", "mean_eV": 0.07, "range_eV": [0.0, 0.15], "filled_percent": 42, "on_the_dopant_percent": 8, "on_its_neighbours_percent": 31, "can_hold_electrons": 1}], "energies_looked_at_eV": [-1.1, 6.5]}, "LAK, a meta-GGA made for gaps and bonding": {"k_mesh": "3×3×3, through Γ", "spin": "It was started with a moment, and the array's moments are all parallel. An edge's level is the two spins' mean.", "outcome": "The dopant mixes so strongly with the host's valence band that its holes are neither clearly free nor clearly bound, so they are given no number, Fermi level or mass.", "moment_bohr_magnetons": {"cell": 0.7, "in_the_dopant's_sphere": 0.03, "in_its_neighbours'": 0.26}, "undoped_gap_eV": 2.699, "conduction_edge": {"shift_eV": 0.02, "weight_kept_percent": 100, "on_the_dopant_percent": 0.8, "minority_spin_over_majority_eV": 0.008}, "valence_edge": {"note": "It isn't well defined, since the dopant spreads its weight over levels that lie well apart.", "split_in_the_minority_spin_between": [{"shift_eV": -0.128, "weight_percent": 35}, {"shift_eV": 0.152, "weight_percent": 60}]}, "impurity_bands_in_the_gap": [{"spin": "minority", "mean_eV": 0.07, "range_eV": [0.01, 0.15], "filled_percent": 41, "on_the_dopant_percent": 8, "on_its_neighbours_percent": 32, "can_hold_electrons": 1}], "energies_looked_at_eV": [-1.1, 6.2]}, "no_result": {"HSE06": "It wasn't run in this cell."}}, "run_times": ["PBEsol relaxation of a doped cell in VASP, 6 runs (72 atoms): 151 to 603 s each on 8 vCPUs (AMD EPYC, Intel Xeon).", "r²SCAN relaxation of a doped cell in VASP, 5 runs (72 to 144 atoms): 3,121 to 15,181 s each on 32 vCPUs (AMD EPYC, Intel Xeon).", "r²SCAN bands of the doped cell in VASP (144 atoms): 6,410 s on 32 vCPUs (AMD EPYC).", "r²SCAN bands of the undoped cell in VASP (144 atoms): 1,414 s on 32 vCPUs (AMD EPYC).", "r²SCAN bands of the undoped cell with carriers in a uniform background in VASP (144 atoms): 1,604 s on 32 vCPUs (AMD EPYC).", "TASK bands of the doped cell in VASP (144 atoms): 6,078 s on 32 vCPUs (AMD EPYC).", "TASK bands of the undoped cell in VASP (144 atoms): 2,579 s on 32 vCPUs (AMD EPYC).", "TASK bands of the undoped cell with carriers in a uniform background in VASP (144 atoms): 1,938 s on 32 vCPUs (AMD EPYC).", "LAK bands of the doped cell in VASP (144 atoms): 6,306 s on 32 vCPUs (Intel Xeon).", "LAK bands of the undoped cell in VASP (144 atoms): 2,395 s on 32 vCPUs (AMD EPYC).", "LAK bands of the undoped cell with carriers in a uniform background in VASP (144 atoms): 2,422 s on 32 vCPUs (Intel Xeon).", "r²SCAN stress of the doped cell in VASP (144 atoms): 9,390 s on 32 vCPUs (AMD EPYC).", "r²SCAN stress of the undoped cell in VASP (144 atoms): 1,853 s on 32 vCPUs (AMD EPYC)."]}